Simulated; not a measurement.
{"formula": "La4GaN2", "space_group": "Cmcm", "property": "plasma frequency and Fermi velocity", "method": {"name": "r²SCAN", "program": "The DFT code and BoltzTraP2 26.3.1", "known_error": "In our tests on 28 metals, its plasma frequencies missed the measured ones by 13% in the median and were mostly too high, most of all in the magnets Fe and FeSn, at 1.7 and 2.6 times the measured."}, "notes": ["BoltzTraP2 interpolated the bands from 5116 irreducible k-points. The sums over the Fermi surface are at 300 K, without spin–orbit coupling, averaged over magnetic domains. The plasma frequency is Drude's, unscreened. All electrons are taken to have one mean free path λ, which isn't calculated. Correlations that make electrons heavier are left out.", "These are the figures of the magnetic order that is given, and can change much with that order."], "structure": {"cell": {"a": 3.851, "b": 12.806, "c": 13.51}, "sites": [["La", "4a", 0, 0, 0], ["La", "4c", 0, 0.4239, 0.25], ["La", "8f", 0, 0.262, 0.6061], ["Ga", "4c", 0, 0.1081, 0.25], ["N", "8f", 0, 0.3619, 0.054]], "relaxed_in": "r²SCAN", "starting_structure": "a calculated one from the Alexandria database"}, "values": {"plasma_frequency_eV": 2.0, "rms_fermi_velocity_1e5_m_per_s": 2.39, "resistivity_times_mean_free_path_1e-16_ohm_m2": 31.4, "lowest_plasma_frequency_eV": 1.36, "highest_plasma_frequency_eV": 2.35, "resistivity_times_mean_free_path_along_best_axis_1e-16_ohm_m2": 24.2, "resistivity_times_mean_free_path_along_worst_axis_1e-16_ohm_m2": 60.8}, "ground_state": {"method": "r²SCAN", "program": "dft", "energy_above_hull_meV_per_atom": 85, "magnetic_order": "antiferromagnetic"}, "notes_on_the_results": {"notes": ["The plasma frequency is 2.35 eV along a, 2.15 along b and 1.36 along c, with a root mean square of 2.00. On their own k-mesh, these sums have 0.64 states per eV and atom at the Fermi level.", "The resistivity times λ is 24.2 × 10⁻¹⁶ Ω m² along a, 26.5 along b and 60.8 along c, with a harmonic mean of 31.4.", "The remaining notes are on the crystal's structure and ground state.", "Each spin is spread over several atoms or lies between them. The spin density's absolute value adds up to 0.80 μB per formula unit, and the moments within atomic spheres, without their signs, to 0.11. The state that counts as parallel spins has a net moment of 0.90 μB per formula unit. DFT often gives a metal weak moments that the real one lacks, so this one's may not be real.", "Another opposed order of its spins, which wasn't relaxed, may lie as low, and would have somewhat different moments and bands."]}, "run_times": {"this_property": ["r²SCAN single point with band energies, 25 runs (28 atoms, 160 k-points, spin-polarised): from 2.5 min (bands at 44 k-points) to 28 min (bands at 461 k-points) on 16 vCPUs (Intel Xeon), summing to 4.8 h.", "BoltzTraP2, band interpolation and Boltzmann transport, 5 runs (28 atoms, 24 bands): from 3 s (106 irreducible k-points) to 22 s (1,844 irreducible k-points) on 16 vCPUs, summing to 44 s.", "BoltzTraP2, band interpolation and Boltzmann transport (28 atoms, 24 bands, 5,116 irreducible k-points): 88 s on 32 vCPUs (AMD EPYC).", "Together these used 77 vCPU-hours."]}}